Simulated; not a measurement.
{"material": "amorphous Y₀.₇B₀.₃O₁.₅ on 4H-SiC", "family": "amorphous insulators on GaN and silicon carbide", "design": {"channel": "4H-SiC", "host": "Y", "guest": "B", "share": 0.3, "nitrogen": 0}, "what": "one periodic stack of amorphous Y₀.₇B₀.₃O₁.₅ and 4H-SiC(0001), with two interfaces", "formula": "Y28B12C120H24O72Si120", "method": "Quenched from the melt with the learned potential PET-MAD, and partly relaxed in r²SCAN with the channel's inner planes held. The barriers use this stack's line-up, HSE06 edges for the channel, and dielectric-dependent PBE0 edges for the vibrating glass. The channel is two mirrored halves, whose backs are capped with hydrogen and face each other across a gap.", "check_against_measurements": {"summary": "Barriers for holes were compared with 18 photoemission values from three groups, mostly of simple oxides on GaN. A change of insulator within one group's values was 0.63 eV off, against 1.03 eV for predicting no change, but among the metal oxides alone it was hardly better than predicting no change. Barriers for electrons failed the same check (1.6 eV off, no better than no change), and oxynitrides, the interface's own dipole and the other properties are unchecked.", "properties": {"barrier for holes": {"bar": "missed, with an error in a change of 0.63 eV, where 0.5 was allowed and predicting no change gives 1.03", "least_change_taken_as_resolved": "0.65 eV"}}, "failed": {"barrier for electrons": "an error in a change of 1.63 eV, against a bar of 0.50 and 1.60 for predicting no change"}}, "known_limit": "Against 12 measured cases on GaN and SiC, ten of this method's conduction edges were within about 0.8 eV, as often high as low. MgO's was about 3 eV too low, and that of an oxide of Al and Ti 1.5 eV too high. So a change in the barrier for electrons between insulators was no better than predicting none.", "caveats": ["By our own rule, a cell is partly crystallised if its cations' strongest Bragg peak is over half a perfect crystal's. Glassy ones have 0.15 to 0.4 of it, and some lie between.", "The hybrid's gaps of these glasses can miss those of real films by about 2 eV either way. Silica's is 9.9 eV against a measured 8.9 (Afanas'ev and Stesmans, 2000), and MgO's barriers on GaN are 2.3 eV for holes and 0.1 for electrons, against a measured 1.2 and 2.8 (Supardan and colleagues, 2019)."], "quench_ps": 13.8, "partly_crystallised": false, "strongest_bragg_peak_of_the_cations": 0.271, "barriers_ev": {"electrons": 0.422, "holes": 2.932}, "r2scan_gap_at_one_k_point_ev": 1.387, "largest_force_left_ev_angstrom": 0.15, "structure_from_learned_potential": {"lattice_angstrom": [[9.228, 5.328, 0.0], [-9.228, 5.328, 0.0], [0.0, 0.0, 44.955]], "sites_fractional": [["Si", 0.9953, 0.5046, 0.6089], ["Si", 0.1694, 0.8362, 0.6113], ["Si", 0.9994, 0.0009, 0.6112], ["Si", 0.166, 0.3363, 0.6105], ["Si", 0.3336, 0.6696, 0.6112], ["Si", 0.3355, 0.1685, 0.6108], ["Si", 0.5024, 0.5036, 0.6118], ["Si", 0.6674, 0.8344, 0.61], ["Si", 0.505, 0.0044, 0.6095], ["Si", 0.6723, 0.3418, 0.6102], ["Si", 0.8355, 0.6673, 0.6066], ["Si", 0.8346, 0.1689, 0.6112], ["C", 0.1668, 0.6682, 0.5966], ["C", 0.3361, 0.0025, 0.5962], ["C", 0.1678, 0.169, 0.5967], ["C", 0.3344, 0.5028, 0.5971], ["C", 0.5007, 0.8347, 0.5962], ["C", 0.5015, 0.3359, 0.597], ["C", 0.6677, 0.6691, 0.5955], ["C", 0.8335, 0.0024, 0.5964], ["C", 0.6704, 0.1721, 0.5964], ["C", 0.8336, 0.502, 0.5931], ["C", 0.003, 0.8368, 0.596], ["C", 0.9994, 0.3367, 0.5966], ["Si", 0.1668, 0.667, 0.5541], ["Si", 0.3337, 0.0005, 0.5541], ["Si", 0.1669, 0.167, 0.5543], ["Si", 0.3336, 0.5005, 0.5544], ["Si", 0.4998, 0.8332, 0.554], ["Si", 0.5001, 0.3337, 0.5544], ["Si", 0.6663, 0.6669, 0.5536], ["Si", 0.8334, 0.0005, 0.5541], ["Si", 0.6675, 0.1678, 0.5541], ["Si", 0.8332, 0.4998, 0.5525], ["Si", 0.0011, 0.8345, 0.5539], ["Si", 0.9996, 0.3336, 0.5541], ["C", 0.1667, 0.5, 0.5397], ["C", 0.3333, 0.8333, 0.5397], ["C", 0.1667, 1.0, 0.5397], ["C", 0.3333, 0.3333, 0.5397], ["C", 0.5, 0.6667, 0.5397], ["C", 0.5, 0.1667, 0.5397], ["C", 0.6667, 0.5, 0.5397], ["C", 0.8333, 0.8333, 0.5397], ["C", 0.6667, 1.0, 0.5397], ["C", 0.8333, 0.3333, 0.5397], ["C", 0.0, 0.6667, 0.5397], ["C", 0.0, 0.1667, 0.5397], ["Si", 0.1667, 0.5, 0.4976], ["Si", 0.3333, 0.8333, 0.4976], ["Si", 0.1667, 1.0, 0.4976], ["Si", 0.3333, 0.3333, 0.4976], ["Si", 0.5, 0.6667, 0.4976], ["Si", 0.5, 0.1667, 0.4976], ["Si", 0.6667, 0.5, 0.4976], ["Si", 0.8333, 0.8333, 0.4976], ["Si", 0.6667, 1.0, 0.4976], ["Si", 0.8333, 0.3333, 0.4976], ["Si", 0.0, 0.6667, 0.4976], ["Si", 0.0, 0.1667, 0.4976], ["C", 0.1667, 0.6667, 0.4835], ["C", 0.3333, 0.0, 0.4835], ["C", 0.1667, 0.1667, 0.4835], ["C", 0.3333, 0.5, 0.4835], ["C", 0.5, 0.8333, 0.4835], ["C", 0.5, 0.3333, 0.4835], ["C", 0.6667, 0.6667, 0.4835], ["C", 0.8333, 0.0, 0.4835], ["C", 0.6667, 0.1667, 0.4835], ["C", 0.8333, 0.5, 0.4835], ["C", 0.0, 0.8333, 0.4835], ["C", 0.0, 0.3333, 0.4835], ["Si", 0.1667, 0.6667, 0.4416], ["Si", 0.3333, 0.0, 0.4416], ["Si", 0.1667, 0.1667, 0.4416], ["Si", 0.3333, 0.5, 0.4416], ["Si", 0.5, 0.8333, 0.4416], ["Si", 0.5, 0.3333, 0.4416], ["Si", 0.6667, 0.6667, 0.4416], ["Si", 0.8333, 0.0, 0.4416], ["Si", 0.6667, 0.1667, 0.4416], ["Si", 0.8333, 0.5, 0.4416], ["Si", 0.0, 0.8333, 0.4416], ["Si", 0.0, 0.3333, 0.4416], ["C", 1.0, 0.5, 0.4277], ["C", 0.1667, 0.8333, 0.4277], ["C", 0.0, 0.0, 0.4277], ["C", 0.1667, 0.3333, 0.4277], ["C", 0.3333, 0.6667, 0.4277], ["C", 0.3333, 0.1667, 0.4277], ["C", 0.5, 0.5, 0.4277], ["C", 0.6667, 0.8333, 0.4277], ["C", 0.5, 1.0, 0.4277], ["C", 0.6667, 0.3333, 0.4277], ["C", 0.8333, 0.6667, 0.4277], ["C", 0.8333, 0.1667, 0.4277], ["Si", 1.0, 0.5, 0.3856], ["Si", 0.1667, 0.8333, 0.3856], ["Si", 0.0, 0.0, 0.3856], ["Si", 0.1667, 0.3333, 0.3856], ["Si", 0.3333, 0.6667, 0.3856], ["Si", 0.3333, 0.1667, 0.3856], ["Si", 0.5, 0.5, 0.3856], ["Si", 0.6667, 0.8333, 0.3856], ["Si", 0.5, 1.0, 0.3856], ["Si", 0.6667, 0.3333, 0.3856], ["Si", 0.8333, 0.6667, 0.3856], ["Si", 0.8333, 0.1667, 0.3856], ["C", 0.1667, 0.6667, 0.3715], ["C", 0.3333, 0.0, 0.3715], ["C", 0.1667, 0.1667, 0.3715], ["C", 0.3333, 0.5, 0.3715], ["C", 0.5, 0.8333, 0.3715], ["C", 0.5, 0.3333, 0.3715], ["C", 0.6667, 0.6667, 0.3715], ["C", 0.8333, 0.0, 0.3715], ["C", 0.6667, 0.1667, 0.3715], ["C", 0.8333, 0.5, 0.3715], ["C", 0.0, 0.8333, 0.3715], ["C", 0.0, 0.3333, 0.3715], ["H", 0.1667, 0.6667, 0.3477], ["H", 0.3333, 0.0, 0.3477], ["H", 0.1667, 0.1667, 0.3477], ["H", 0.3333, 0.5, 0.3477], ["H", 0.5, 0.8333, 0.3477], ["H", 0.5, 0.3333, 0.3477], ["H", 0.6667, 0.6667, 0.3477], ["H", 0.8333, 0.0, 0.3477], ["H", 0.6667, 0.1667, 0.3477], ["H", 0.8333, 0.5, 0.3477], ["H", 0.0, 0.8333, 0.3477], ["H", 0.0, 0.3333, 0.3477], ["Si", 0.9976, 0.496, 0.0004], ["Si", 0.1663, 0.8249, 0.9988], ["Si", 0.0025, 0.0026, 0.9993], ["Si", 0.168, 0.3358, 0.9995], ["Si", 0.3351, 0.6642, 0.9999], ["Si", 0.3349, 0.1646, 0.9985], ["Si", 0.4964, 0.4918, 0.9999], ["Si", 0.6709, 0.8331, 0.9983], ["Si", 0.4976, 0.9954, 0.998], ["Si", 0.6645, 0.3287, 0.9988], ["Si", 0.832, 0.6622, 0.0084], ["Si", 0.8337, 0.1645, 0.9977], ["C", 0.1672, 0.6628, 0.0142], ["C", 0.3307, 0.9951, 0.013], ["C", 0.1686, 0.1667, 0.0132], ["C", 0.335, 0.4992, 0.0144], ["C", 0.5032, 0.8318, 0.0129], ["C", 0.4995, 0.3292, 0.0141], ["C", 0.665, 0.6638, 0.0136], ["C", 0.8345, 0.9984, 0.0132], ["C", 0.6659, 0.1629, 0.0127], ["C", 0.8308, 0.4955, 0.0149], ["C", 0.0008, 0.8319, 0.013], ["C", 0.9982, 0.33, 0.0138], ["Si", 0.1676, 0.6662, 0.0559], ["Si", 0.3334, 0.9993, 0.0552], ["Si", 0.1672, 0.1672, 0.0554], ["Si", 0.3331, 0.4995, 0.056], ["Si", 0.5009, 0.8338, 0.0553], ["Si", 0.4992, 0.3318, 0.0557], ["Si", 0.6654, 0.6663, 0.0566], ["Si", 0.8333, 0.0005, 0.0554], ["Si", 0.6663, 0.1656, 0.055], ["Si", 0.8325, 0.4981, 0.057], ["Si", 0.0012, 0.8342, 0.0564], ["Si", 0.9996, 0.3323, 0.0556], ["C", 0.1667, 0.5, 0.0699], ["C", 0.3333, 0.8333, 0.0699], ["C", 0.1667, 1.0, 0.0699], ["C", 0.3333, 0.3333, 0.0699], ["C", 0.5, 0.6667, 0.0699], ["C", 0.5, 0.1667, 0.0699], ["C", 0.6667, 0.5, 0.0699], ["C", 0.8333, 0.8333, 0.0699], ["C", 0.6667, 1.0, 0.0699], ["C", 0.8333, 0.3333, 0.0699], ["C", 0.0, 0.6667, 0.0699], ["C", 0.0, 0.1667, 0.0699], ["Si", 0.1667, 0.5, 0.112], ["Si", 0.3333, 0.8333, 0.112], ["Si", 0.1667, 1.0, 0.112], ["Si", 0.3333, 0.3333, 0.112], ["Si", 0.5, 0.6667, 0.112], ["Si", 0.5, 0.1667, 0.112], ["Si", 0.6667, 0.5, 0.112], ["Si", 0.8333, 0.8333, 0.112], ["Si", 0.6667, 1.0, 0.112], ["Si", 0.8333, 0.3333, 0.112], ["Si", 0.0, 0.6667, 0.112], ["Si", 0.0, 0.1667, 0.112], ["C", 0.1667, 0.6667, 0.126], ["C", 0.3333, 0.0, 0.126], ["C", 0.1667, 0.1667, 0.126], ["C", 0.3333, 0.5, 0.126], ["C", 0.5, 0.8333, 0.126], ["C", 0.5, 0.3333, 0.126], ["C", 0.6667, 0.6667, 0.126], ["C", 0.8333, 0.0, 0.126], ["C", 0.6667, 0.1667, 0.126], ["C", 0.8333, 0.5, 0.126], ["C", 0.0, 0.8333, 0.126], ["C", 0.0, 0.3333, 0.126], ["Si", 0.1667, 0.6667, 0.168], ["Si", 0.3333, 0.0, 0.168], ["Si", 0.1667, 0.1667, 0.168], ["Si", 0.3333, 0.5, 0.168], ["Si", 0.5, 0.8333, 0.168], ["Si", 0.5, 0.3333, 0.168], ["Si", 0.6667, 0.6667, 0.168], ["Si", 0.8333, 0.0, 0.168], ["Si", 0.6667, 0.1667, 0.168], ["Si", 0.8333, 0.5, 0.168], ["Si", 0.0, 0.8333, 0.168], ["Si", 0.0, 0.3333, 0.168], ["C", 1.0, 0.5, 0.1819], ["C", 0.1667, 0.8333, 0.1819], ["C", 0.0, 0.0, 0.1819], ["C", 0.1667, 0.3333, 0.1819], ["C", 0.3333, 0.6667, 0.1819], ["C", 0.3333, 0.1667, 0.1819], ["C", 0.5, 0.5, 0.1819], ["C", 0.6667, 0.8333, 0.1819], ["C", 0.5, 1.0, 0.1819], ["C", 0.6667, 0.3333, 0.1819], ["C", 0.8333, 0.6667, 0.1819], ["C", 0.8333, 0.1667, 0.1819], ["Si", 1.0, 0.5, 0.224], ["Si", 0.1667, 0.8333, 0.224], ["Si", 0.0, 0.0, 0.224], ["Si", 0.1667, 0.3333, 0.224], ["Si", 0.3333, 0.6667, 0.224], ["Si", 0.3333, 0.1667, 0.224], ["Si", 0.5, 0.5, 0.224], ["Si", 0.6667, 0.8333, 0.224], ["Si", 0.5, 1.0, 0.224], ["Si", 0.6667, 0.3333, 0.224], ["Si", 0.8333, 0.6667, 0.224], ["Si", 0.8333, 0.1667, 0.224], ["C", 0.1667, 0.6667, 0.2381], ["C", 0.3333, 0.0, 0.2381], ["C", 0.1667, 0.1667, 0.2381], ["C", 0.3333, 0.5, 0.2381], ["C", 0.5, 0.8333, 0.2381], ["C", 0.5, 0.3333, 0.2381], ["C", 0.6667, 0.6667, 0.2381], ["C", 0.8333, 0.0, 0.2381], ["C", 0.6667, 0.1667, 0.2381], ["C", 0.8333, 0.5, 0.2381], ["C", 0.0, 0.8333, 0.2381], ["C", 0.0, 0.3333, 0.2381], ["H", 0.1667, 0.6667, 0.2619], ["H", 0.3333, 0.0, 0.2619], ["H", 0.1667, 0.1667, 0.2619], ["H", 0.3333, 0.5, 0.2619], ["H", 0.5, 0.8333, 0.2619], ["H", 0.5, 0.3333, 0.2619], ["H", 0.6667, 0.6667, 0.2619], ["H", 0.8333, 0.0, 0.2619], ["H", 0.6667, 0.1667, 0.2619], ["H", 0.8333, 0.5, 0.2619], ["H", 0.0, 0.8333, 0.2619], ["H", 0.0, 0.3333, 0.2619], ["Y", 0.0374, 0.1941, 0.9311], ["Y", 0.2855, 0.5027, 0.7257], ["O", 0.7037, 0.3767, 0.646], ["O", 0.8017, 0.2722, 0.7105], ["Y", 0.1448, 0.5962, 0.9337], ["O", 0.5148, 0.5172, 0.6475], ["O", 0.991, 0.7099, 0.7568], ["O", 0.5168, 0.6703, 0.8493], ["Y", 0.5263, 0.3372, 0.9302], ["Y", 0.1583, 0.1602, 0.6749], ["Y", 0.0962, 0.3771, 0.8292], ["O", 0.5607, 0.8714, 0.7961], ["Y", 0.1488, 0.6914, 0.7922], ["B", 0.9201, 0.3414, 0.8878], ["Y", 0.8308, 0.0423, 0.7886], ["O", 0.0048, 0.0022, 0.9629], ["O", 0.7794, 0.8795, 0.7043], ["O", 0.6729, 0.4531, 0.8781], ["Y", 0.1192, 0.9513, 0.7484], ["O", 0.5193, 0.5826, 0.7117], ["O", 0.8419, 0.2502, 0.811], ["O", 0.6799, 0.8208, 0.9618], ["O", 0.8511, 0.9954, 0.9056], ["O", 0.9506, 0.4198, 0.8614], ["B", 0.7905, 0.9193, 0.733], ["O", 0.7837, 0.2202, 0.8893], ["O", 0.4299, 0.4541, 0.9008], ["O", 0.2401, 0.3851, 0.8661], ["O", 0.2518, 0.5979, 0.823], ["O", 0.487, 0.9848, 0.9618], ["O", 0.667, 0.3343, 0.9633], ["O", 0.437, 0.4661, 0.7573], ["Y", 0.4762, 0.4367, 0.8508], ["O", 0.1523, 0.3331, 0.6469], ["O", 0.9825, 0.7004, 0.8199], ["O", 0.603, 0.0006, 0.8422], ["O", 0.8359, 0.169, 0.6484], ["O", 0.4961, 0.4895, 0.9641], ["O", 0.0777, 0.9182, 0.9042], ["Y", 0.6885, 0.6686, 0.675], ["O", 0.1203, 0.2958, 0.7084], ["Y", 0.347, 0.9895, 0.6755], ["B", 0.2103, 0.2395, 0.7948], ["B", 0.311, 0.4608, 0.8904], ["O", 0.6875, 0.5741, 0.7474], ["O", 0.3026, 0.3662, 0.8096], ["O", 0.6047, 0.5445, 0.8081], ["Y", 0.9971, 0.36, 0.6771], ["O", 0.1913, 0.5773, 0.6914], ["O", 0.5211, 0.0119, 0.6458], ["Y", 0.2965, 0.982, 0.9309], ["Y", 0.6567, 0.0559, 0.9257], ["O", 0.2114, 0.7677, 0.8986], ["O", 0.2104, 0.0305, 0.7069], ["Y", 0.3698, 0.7538, 0.8665], ["O", 0.009, 0.4486, 0.7818], ["O", 0.825, 0.5372, 0.6878], ["O", 0.2636, 0.1588, 0.7814], ["Y", 0.0641, 0.7811, 0.864], ["Y", 0.8233, 0.7032, 0.7929], ["B", 0.3073, 0.6907, 0.6769], ["Y", 0.6974, 0.2648, 0.8488], ["O", 0.8207, 0.8862, 0.8184], ["O", 0.2972, 0.5715, 0.9025], ["O", 0.5004, 0.132, 0.9096], ["O", 0.7022, 0.5982, 0.9212], ["O", 0.4017, 0.8102, 0.6941], ["O", 0.8351, 0.644, 0.6429], ["Y", 0.8721, 0.8371, 0.9299], ["O", 0.2765, 0.913, 0.7721], ["O", 0.0151, 0.3749, 0.9104], ["O", 0.1566, 0.8089, 0.9627], ["O", 0.7048, 0.9728, 0.7441], ["O", 0.6681, 0.8326, 0.6468], ["O", 0.3337, 0.1616, 0.6477], ["Y", 0.5398, 0.3454, 0.7813], ["O", 0.8345, 0.153, 0.9615], ["O", 0.0658, 0.1924, 0.7963], ["O", 0.9969, 0.0015, 0.6472], ["B", 0.5617, 0.9813, 0.8128], ["O", 0.1687, 0.3468, 0.9638], ["Y", 0.6709, 0.9952, 0.6778], ["O", 0.1702, 0.0303, 0.8578], ["B", 0.7323, 0.5866, 0.8917], ["O", 0.3304, 0.672, 0.7604], ["O", 0.4977, 0.259, 0.8309], ["O", 0.2099, 0.1685, 0.9048], ["B", 0.5528, 0.5434, 0.7379], ["O", 0.5353, 0.0757, 0.797], ["B", 0.8287, 0.512, 0.6564], ["Y", 0.8445, 0.5014, 0.7336], ["O", 0.8889, 0.919, 0.7542], ["O", 0.3445, 0.1659, 0.9622], ["B", 0.1528, 0.0501, 0.8877], ["O", 0.5516, 0.0781, 0.7106], ["O", 0.7733, 0.4163, 0.7905], ["O", 0.5549, 0.8422, 0.9006], ["O", 0.624, 0.2928, 0.7389], ["B", 0.8727, 0.3721, 0.7934], ["Y", 0.4427, 0.6228, 0.799], ["Y", 0.4969, 0.6513, 0.933], ["O", 0.3366, 0.6619, 0.9633], ["B", 0.6585, 0.2151, 0.7195], ["O", 0.2667, 0.843, 0.8368], ["Y", 0.7218, 0.866, 0.8632], ["Y", 0.3197, 0.0444, 0.8184], ["O", 0.981, 0.4989, 0.9655], ["Y", 0.4643, 0.9079, 0.7509], ["O", 0.8195, 0.7185, 0.8777], ["O", 0.1818, 0.84, 0.6471], ["O", 0.3348, 0.6775, 0.6477], ["O", 0.9648, 0.5071, 0.6458]]}, "structure_after_r2scan": {"lattice_angstrom": [[9.228, 5.328, 0.0], [-9.228, 5.328, 0.0], [0.0, 0.0, 44.955]], "sites_fractional": [["Si", 0.996, 0.5047, 0.6082], ["Si", 0.1689, 0.8359, 0.6109], ["Si", 0.9983, 0.9996, 0.6104], ["Si", 0.1663, 0.3361, 0.6101], ["Si", 0.3333, 0.6696, 0.6108], ["Si", 0.3353, 0.1687, 0.6105], ["Si", 0.5026, 0.5041, 0.6115], ["Si", 0.6673, 0.8355, 0.6095], ["Si", 0.5049, 0.0049, 0.609], ["Si", 0.6722, 0.3415, 0.6096], ["Si", 0.8359, 0.6676, 0.6061], ["Si", 0.8351, 0.169, 0.6102], ["C", 0.1672, 0.6685, 0.5963], ["C", 0.336, 0.0028, 0.5961], ["C", 0.1674, 0.1686, 0.5965], ["C", 0.3346, 0.5031, 0.5971], ["C", 0.5001, 0.8347, 0.5961], ["C", 0.5014, 0.3361, 0.5969], ["C", 0.668, 0.6697, 0.5955], ["C", 0.8335, 0.0024, 0.5959], ["C", 0.6703, 0.1721, 0.596], ["C", 0.8337, 0.5021, 0.5928], ["C", 0.003, 0.8364, 0.5957], ["C", 0.0001, 0.3371, 0.5963], ["Si", 0.1668, 0.667, 0.5539], ["Si", 0.3336, 0.0005, 0.554], ["Si", 0.1669, 0.1669, 0.5542], ["Si", 0.3336, 0.5005, 0.5544], ["Si", 0.4997, 0.8332, 0.5539], ["Si", 0.5001, 0.3337, 0.5543], ["Si", 0.6664, 0.6671, 0.5536], ["Si", 0.8333, 0.0004, 0.5539], ["Si", 0.6674, 0.1678, 0.5538], ["Si", 0.8332, 0.4998, 0.5523], ["Si", 0.0011, 0.8343, 0.5537], ["Si", 0.9998, 0.3338, 0.5538], ["C", 0.1667, 0.5, 0.5397], ["C", 0.3333, 0.8333, 0.5397], ["C", 0.1667, 1.0, 0.5397], ["C", 0.3333, 0.3333, 0.5397], ["C", 0.5, 0.6667, 0.5397], ["C", 0.5, 0.1667, 0.5397], ["C", 0.6667, 0.5, 0.5397], ["C", 0.8333, 0.8333, 0.5397], ["C", 0.6667, 1.0, 0.5397], ["C", 0.8333, 0.3333, 0.5397], ["C", 0.0, 0.6667, 0.5397], ["C", 0.0, 0.1667, 0.5397], ["Si", 0.1667, 0.5, 0.4976], ["Si", 0.3333, 0.8333, 0.4976], ["Si", 0.1667, 1.0, 0.4976], ["Si", 0.3333, 0.3333, 0.4976], ["Si", 0.5, 0.6667, 0.4976], ["Si", 0.5, 0.1667, 0.4976], ["Si", 0.6667, 0.5, 0.4976], ["Si", 0.8333, 0.8333, 0.4976], ["Si", 0.6667, 1.0, 0.4976], ["Si", 0.8333, 0.3333, 0.4976], ["Si", 0.0, 0.6667, 0.4976], ["Si", 0.0, 0.1667, 0.4976], ["C", 0.1667, 0.6667, 0.4835], ["C", 0.3333, 0.0, 0.4835], ["C", 0.1667, 0.1667, 0.4835], ["C", 0.3333, 0.5, 0.4835], ["C", 0.5, 0.8333, 0.4835], ["C", 0.5, 0.3333, 0.4835], ["C", 0.6667, 0.6667, 0.4835], ["C", 0.8333, 0.0, 0.4835], ["C", 0.6667, 0.1667, 0.4835], ["C", 0.8333, 0.5, 0.4835], ["C", 0.0, 0.8333, 0.4835], ["C", 0.0, 0.3333, 0.4835], ["Si", 0.1667, 0.6667, 0.4416], ["Si", 0.3333, 0.0, 0.4416], ["Si", 0.1667, 0.1667, 0.4416], ["Si", 0.3333, 0.5, 0.4416], ["Si", 0.5, 0.8333, 0.4416], ["Si", 0.5, 0.3333, 0.4416], ["Si", 0.6667, 0.6667, 0.4416], ["Si", 0.8333, 0.0, 0.4416], ["Si", 0.6667, 0.1667, 0.4416], ["Si", 0.8333, 0.5, 0.4416], ["Si", 0.0, 0.8333, 0.4416], ["Si", 0.0, 0.3333, 0.4416], ["C", 1.0, 0.5, 0.4277], ["C", 0.1667, 0.8333, 0.4277], ["C", 0.0, 0.0, 0.4277], ["C", 0.1667, 0.3333, 0.4277], ["C", 0.3333, 0.6667, 0.4277], ["C", 0.3333, 0.1667, 0.4277], ["C", 0.5, 0.5, 0.4277], ["C", 0.6667, 0.8333, 0.4277], ["C", 0.5, 1.0, 0.4277], ["C", 0.6667, 0.3333, 0.4277], ["C", 0.8333, 0.6667, 0.4277], ["C", 0.8333, 0.1667, 0.4277], ["Si", 1.0, 0.5, 0.3856], ["Si", 0.1667, 0.8333, 0.3856], ["Si", 0.0, 0.0, 0.3856], ["Si", 0.1667, 0.3333, 0.3856], ["Si", 0.3333, 0.6667, 0.3856], ["Si", 0.3333, 0.1667, 0.3856], ["Si", 0.5, 0.5, 0.3856], ["Si", 0.6667, 0.8333, 0.3856], ["Si", 0.5, 1.0, 0.3856], ["Si", 0.6667, 0.3333, 0.3856], ["Si", 0.8333, 0.6667, 0.3856], ["Si", 0.8333, 0.1667, 0.3856], ["C", 0.1667, 0.6667, 0.3715], ["C", 0.3333, 0.0, 0.3715], ["C", 0.1667, 0.1667, 0.3715], ["C", 0.3333, 0.5, 0.3715], ["C", 0.5, 0.8333, 0.3715], ["C", 0.5, 0.3333, 0.3715], ["C", 0.6667, 0.6667, 0.3715], ["C", 0.8333, 0.0, 0.3715], ["C", 0.6667, 0.1667, 0.3715], ["C", 0.8333, 0.5, 0.3715], ["C", 0.0, 0.8333, 0.3715], ["C", 0.0, 0.3333, 0.3715], ["H", 0.1667, 0.6667, 0.3477], ["H", 0.3333, 0.0, 0.3477], ["H", 0.1667, 0.1667, 0.3477], ["H", 0.3333, 0.5, 0.3477], ["H", 0.5, 0.8333, 0.3477], ["H", 0.5, 0.3333, 0.3477], ["H", 0.6667, 0.6667, 0.3477], ["H", 0.8333, 0.0, 0.3477], ["H", 0.6667, 0.1667, 0.3477], ["H", 0.8333, 0.5, 0.3477], ["H", 0.0, 0.8333, 0.3477], ["H", 0.0, 0.3333, 0.3477], ["Si", 0.9941, 0.4946, 0.001], ["Si", 0.1626, 0.8233, 0.9991], ["Si", 0.0004, 0.003, 0.9992], ["Si", 0.1654, 0.3358, 0.9994], ["Si", 0.3344, 0.6644, 0.0003], ["Si", 0.3323, 0.1637, 0.998], ["Si", 0.4953, 0.4912, 0.0003], ["Si", 0.67, 0.8323, 0.9987], ["Si", 0.4965, 0.9945, 0.9981], ["Si", 0.6637, 0.3285, 0.9993], ["Si", 0.8305, 0.6615, 0.0085], ["Si", 0.8295, 0.1632, 0.998], ["C", 0.1654, 0.6618, 0.0142], ["C", 0.3291, 0.9946, 0.0125], ["C", 0.1674, 0.167, 0.0129], ["C", 0.3333, 0.4984, 0.0143], ["C", 0.5024, 0.8317, 0.0131], ["C", 0.4975, 0.3278, 0.0139], ["C", 0.6634, 0.6628, 0.0138], ["C", 0.833, 0.9984, 0.0133], ["C", 0.6636, 0.1621, 0.0129], ["C", 0.8288, 0.4951, 0.0154], ["C", 0.9987, 0.8321, 0.0131], ["C", 0.9956, 0.3287, 0.0139], ["Si", 0.1673, 0.6659, 0.0559], ["Si", 0.3331, 0.9991, 0.0551], ["Si", 0.167, 0.1673, 0.0552], ["Si", 0.3327, 0.4992, 0.0559], ["Si", 0.501, 0.8338, 0.0554], ["Si", 0.4987, 0.3314, 0.0557], ["Si", 0.6653, 0.666, 0.0567], ["Si", 0.8331, 0.0005, 0.0554], ["Si", 0.6658, 0.1653, 0.0552], ["Si", 0.8321, 0.4983, 0.0572], ["Si", 0.0006, 0.834, 0.0565], ["Si", 0.9992, 0.332, 0.0556], ["C", 0.1667, 0.5, 0.0699], ["C", 0.3333, 0.8333, 0.0699], ["C", 0.1667, 1.0, 0.0699], ["C", 0.3333, 0.3333, 0.0699], ["C", 0.5, 0.6667, 0.0699], ["C", 0.5, 0.1667, 0.0699], ["C", 0.6667, 0.5, 0.0699], ["C", 0.8333, 0.8333, 0.0699], ["C", 0.6667, 1.0, 0.0699], ["C", 0.8333, 0.3333, 0.0699], ["C", 0.0, 0.6667, 0.0699], ["C", 0.0, 0.1667, 0.0699], ["Si", 0.1667, 0.5, 0.112], ["Si", 0.3333, 0.8333, 0.112], ["Si", 0.1667, 1.0, 0.112], ["Si", 0.3333, 0.3333, 0.112], ["Si", 0.5, 0.6667, 0.112], ["Si", 0.5, 0.1667, 0.112], ["Si", 0.6667, 0.5, 0.112], ["Si", 0.8333, 0.8333, 0.112], ["Si", 0.6667, 1.0, 0.112], ["Si", 0.8333, 0.3333, 0.112], ["Si", 0.0, 0.6667, 0.112], ["Si", 0.0, 0.1667, 0.112], ["C", 0.1667, 0.6667, 0.126], ["C", 0.3333, 0.0, 0.126], ["C", 0.1667, 0.1667, 0.126], ["C", 0.3333, 0.5, 0.126], ["C", 0.5, 0.8333, 0.126], ["C", 0.5, 0.3333, 0.126], ["C", 0.6667, 0.6667, 0.126], ["C", 0.8333, 0.0, 0.126], ["C", 0.6667, 0.1667, 0.126], ["C", 0.8333, 0.5, 0.126], ["C", 0.0, 0.8333, 0.126], ["C", 0.0, 0.3333, 0.126], ["Si", 0.1667, 0.6667, 0.168], ["Si", 0.3333, 0.0, 0.168], ["Si", 0.1667, 0.1667, 0.168], ["Si", 0.3333, 0.5, 0.168], ["Si", 0.5, 0.8333, 0.168], ["Si", 0.5, 0.3333, 0.168], ["Si", 0.6667, 0.6667, 0.168], ["Si", 0.8333, 0.0, 0.168], ["Si", 0.6667, 0.1667, 0.168], ["Si", 0.8333, 0.5, 0.168], ["Si", 0.0, 0.8333, 0.168], ["Si", 0.0, 0.3333, 0.168], ["C", 1.0, 0.5, 0.1819], ["C", 0.1667, 0.8333, 0.1819], ["C", 0.0, 0.0, 0.1819], ["C", 0.1667, 0.3333, 0.1819], ["C", 0.3333, 0.6667, 0.1819], ["C", 0.3333, 0.1667, 0.1819], ["C", 0.5, 0.5, 0.1819], ["C", 0.6667, 0.8333, 0.1819], ["C", 0.5, 1.0, 0.1819], ["C", 0.6667, 0.3333, 0.1819], ["C", 0.8333, 0.6667, 0.1819], ["C", 0.8333, 0.1667, 0.1819], ["Si", 1.0, 0.5, 0.224], ["Si", 0.1667, 0.8333, 0.224], ["Si", 0.0, 0.0, 0.224], ["Si", 0.1667, 0.3333, 0.224], ["Si", 0.3333, 0.6667, 0.224], ["Si", 0.3333, 0.1667, 0.224], ["Si", 0.5, 0.5, 0.224], ["Si", 0.6667, 0.8333, 0.224], ["Si", 0.5, 1.0, 0.224], ["Si", 0.6667, 0.3333, 0.224], ["Si", 0.8333, 0.6667, 0.224], ["Si", 0.8333, 0.1667, 0.224], ["C", 0.1667, 0.6667, 0.2381], ["C", 0.3333, 0.0, 0.2381], ["C", 0.1667, 0.1667, 0.2381], ["C", 0.3333, 0.5, 0.2381], ["C", 0.5, 0.8333, 0.2381], ["C", 0.5, 0.3333, 0.2381], ["C", 0.6667, 0.6667, 0.2381], ["C", 0.8333, 0.0, 0.2381], ["C", 0.6667, 0.1667, 0.2381], ["C", 0.8333, 0.5, 0.2381], ["C", 0.0, 0.8333, 0.2381], ["C", 0.0, 0.3333, 0.2381], ["H", 0.1667, 0.6667, 0.2619], ["H", 0.3333, 0.0, 0.2619], ["H", 0.1667, 0.1667, 0.2619], ["H", 0.3333, 0.5, 0.2619], ["H", 0.5, 0.8333, 0.2619], ["H", 0.5, 0.3333, 0.2619], ["H", 0.6667, 0.6667, 0.2619], ["H", 0.8333, 0.0, 0.2619], ["H", 0.6667, 0.1667, 0.2619], ["H", 0.8333, 0.5, 0.2619], ["H", 0.0, 0.8333, 0.2619], ["H", 0.0, 0.3333, 0.2619], ["Y", 0.0196, 0.1967, 0.9322], ["Y", 0.289, 0.4951, 0.7236], ["O", 0.7048, 0.3761, 0.6455], ["O", 0.8001, 0.2639, 0.708], ["Y", 0.1383, 0.5863, 0.9359], ["O", 0.5159, 0.5196, 0.6473], ["O", 0.9939, 0.7186, 0.755], ["O", 0.5176, 0.6766, 0.8472], ["Y", 0.5304, 0.3371, 0.9313], ["Y", 0.1521, 0.1534, 0.674], ["Y", 0.0996, 0.3684, 0.83], ["O", 0.5429, 0.8687, 0.7943], ["Y", 0.1462, 0.6856, 0.7861], ["B", 0.9079, 0.338, 0.8862], ["Y", 0.8341, 0.0421, 0.7888], ["O", 0.0032, 0.0063, 0.9628], ["O", 0.7839, 0.8881, 0.7034], ["O", 0.6826, 0.467, 0.8762], ["Y", 0.1259, 0.9595, 0.7484], ["O", 0.5287, 0.5856, 0.7115], ["O", 0.8657, 0.2658, 0.8054], ["O", 0.6808, 0.8192, 0.9621], ["O", 0.8354, 0.989, 0.9064], ["O", 0.9486, 0.4098, 0.8589], ["B", 0.7947, 0.9241, 0.7324], ["O", 0.7692, 0.221, 0.8871], ["O", 0.4261, 0.4363, 0.9008], ["O", 0.2647, 0.4297, 0.8639], ["O", 0.2327, 0.5875, 0.8185], ["O", 0.4866, 0.9835, 0.9617], ["O", 0.6682, 0.3336, 0.9637], ["O", 0.4409, 0.4659, 0.7566], ["Y", 0.4859, 0.444, 0.8505], ["O", 0.152, 0.3308, 0.6466], ["O", 0.023, 0.7455, 0.8171], ["O", 0.663, 0.0217, 0.8364], ["O", 0.8377, 0.17, 0.6473], ["O", 0.497, 0.4886, 0.9642], ["O", 0.0987, 0.9469, 0.904], ["Y", 0.6916, 0.6742, 0.6735], ["O", 0.1194, 0.2918, 0.7075], ["Y", 0.3452, 0.9897, 0.6747], ["B", 0.217, 0.2388, 0.7948], ["B", 0.3131, 0.4546, 0.8923], ["O", 0.6919, 0.5722, 0.7479], ["O", 0.3068, 0.3679, 0.809], ["O", 0.6064, 0.5487, 0.8075], ["Y", 0.9972, 0.3597, 0.6759], ["O", 0.1911, 0.5755, 0.6913], ["O", 0.5209, 0.0136, 0.6455], ["Y", 0.2964, 0.9728, 0.9322], ["Y", 0.6497, 0.0553, 0.9246], ["O", 0.1921, 0.7473, 0.8997], ["O", 0.2118, 0.0319, 0.7066], ["Y", 0.3463, 0.7156, 0.8683], ["O", 0.9811, 0.4528, 0.7686], ["O", 0.8286, 0.5359, 0.687], ["O", 0.2732, 0.1614, 0.7811], ["Y", 0.0774, 0.7965, 0.8645], ["Y", 0.8304, 0.7033, 0.7934], ["B", 0.3057, 0.6896, 0.6766], ["Y", 0.704, 0.265, 0.8424], ["O", 0.8187, 0.8785, 0.8172], ["O", 0.292, 0.5512, 0.9083], ["O", 0.4915, 0.1306, 0.9105], ["O", 0.7038, 0.607, 0.9199], ["O", 0.3994, 0.8098, 0.694], ["O", 0.8359, 0.6437, 0.6425], ["Y", 0.8797, 0.8432, 0.9295], ["O", 0.286, 0.9126, 0.771], ["O", 0.9989, 0.375, 0.9096], ["O", 0.1473, 0.8043, 0.9629], ["O", 0.7031, 0.9682, 0.7448], ["O", 0.6676, 0.8362, 0.6464], ["O", 0.3312, 0.1607, 0.6474], ["Y", 0.5428, 0.3477, 0.7818], ["O", 0.8239, 0.1505, 0.9615], ["O", 0.0714, 0.1875, 0.7964], ["O", 0.9927, 0.996, 0.6465], ["B", 0.5752, 0.9878, 0.8114], ["O", 0.163, 0.3491, 0.9636], ["Y", 0.6751, 0.0039, 0.6766], ["O", 0.1687, 0.0391, 0.8554], ["B", 0.7409, 0.5965, 0.8907], ["O", 0.3271, 0.6633, 0.7578], ["O", 0.4952, 0.2623, 0.8306], ["O", 0.1541, 0.1881, 0.8956], ["B", 0.5591, 0.5448, 0.7379], ["O", 0.5491, 0.0929, 0.8007], ["B", 0.8299, 0.5112, 0.6556], ["Y", 0.8523, 0.507, 0.7322], ["O", 0.8968, 0.9283, 0.7529], ["O", 0.3399, 0.1638, 0.9613], ["B", 0.1427, 0.0676, 0.8844], ["O", 0.5504, 0.0795, 0.7107], ["O", 0.7797, 0.4286, 0.7972], ["O", 0.5397, 0.8359, 0.8988], ["O", 0.6418, 0.2918, 0.7415], ["B", 0.8749, 0.3812, 0.7893], ["Y", 0.44, 0.6227, 0.798], ["Y", 0.5006, 0.6517, 0.9344], ["O", 0.3387, 0.6653, 0.9638], ["B", 0.6638, 0.2127, 0.72], ["O", 0.2971, 0.8594, 0.843], ["Y", 0.7181, 0.8692, 0.8626], ["Y", 0.3221, 0.0382, 0.8188], ["O", 0.9711, 0.4933, 0.9661], ["Y", 0.4614, 0.8974, 0.747], ["O", 0.8358, 0.7303, 0.8777], ["O", 0.181, 0.8399, 0.6468], ["O", 0.3331, 0.6771, 0.6475], ["O", 0.966, 0.5066, 0.6451]]}, "definitions": "The barrier for holes is the channel's valence edge less the insulator's, and that for electrons is the insulator's conduction edge less the channel's. By our own rule, the glass's valence edge passes over one filled level for every 20 anions, which in oxides usually puts it 0.2 to 0.7 eV under the highest, and with nitrogen can put it further. Its conduction edge passes over up to as many empty levels that are spread over fewer than ten atoms.", "run_times": ["r²SCAN and HSE06 on the channel's crystal (8 atoms): 8 s on 16 vCPUs (Intel Xeon).", "melt, quench and vibrations of the glass with PET-MAD, 6 runs (100 atoms): 1,463 to 1,581 s each on 4 vCPUs (AMD EPYC).", "r²SCAN relaxation of the glass in the DFT code, 6 runs (100 atoms): 143 to 268 s each on 16 vCPUs (AMD EPYC).", "levels of the glass in the DFT code, once with HSE06 and twice with dielectric-dependent PBE0, 6 runs (100 atoms): 179 to 656 s each on 16 vCPUs (AMD EPYC, Intel Xeon).", "melt and quench of the insulator on the channel with PET-MAD, 10 runs (280 atoms): 1,084 to 1,749 s each on 16 vCPUs (AMD EPYC, Intel Xeon).", "r²SCAN relaxation of the stack in the DFT code, 10 runs (376 atoms): 214 to 684 s each on 16 vCPUs (AMD EPYC, Intel Xeon)."]}